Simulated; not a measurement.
{"formula": "C5H6O3", "space_group": "P2_12_12_1", "property": "effective masses", "method": {"name": "r²SCAN+rVV10 without spin–orbit coupling or phonons, as the bare bands' conductivity masses, averaged over each edge's carriers at 300 K", "program": "The DFT code and BoltzTraP2 26.3.1"}, "notes": ["A carrier's mass is the harmonic mean over directions.", "The distance to the next band is the least at one k-point, among the states within 0.1 eV of the edge.", "A density-of-states mass gives the effective density of states at 300 K, and can lie under the conductivity mass where a band isn't parabolic.", "Values are capped at 50 mₑ. A heavier mass is only rough, and the interpolation's noise can make it far too light.", "Coordinates of k are in the reciprocal axes of the conventional cell.", "The remaining notes are on the crystal's structure and ground state.", "In a crystal of molecules, the gap in r²SCAN+rVV10 was typically 35 to 45% narrower than by G₀W₀ in our tests."], "caution": "The crystal's structure or ground state is in some doubt; see the notes after the results.", "values": {"electron_mass_mₑ": 8.5, "electron_masses_by_direction_mₑ": {"along b": 5.9, "along a": 8.7, "along c": 14}, "electron_density_of_states_mass_mₑ": 8.8, "effective_density_of_conduction_states_at_300_K_per_cm3": 6.5e+20, "conduction_bottom_at": "near k = (0.38, 0, 0)", "distance_to_the_next_conduction_band_eV": 0.0, "hole_mass_mₑ": 16, "hole_masses_by_direction_mₑ": {"along a": 6.8, "along c": 44, "along b": "over 50"}, "hole_density_of_states_mass_mₑ": 14, "effective_density_of_valence_states_at_300_K_per_cm3": 1.4e+21, "valence_top_at": "Γ", "distance_to_the_next_valence_band_eV": 0.0}, "structure": {"cell": {"a": 5.07, "b": 6.885, "c": 13.796}, "sites": [["C", "4a", 0.1207, 0.051, 0.0122], ["C", "4a", 0.0681, 0.1181, 0.6245], ["C", "4a", 0.0963, 0.9483, 0.6939], ["C", "4a", 0.1525, 0.1611, 0.1813], ["C", "4a", 0.1203, 0.0499, 0.5216], ["H", "4a", 0.0627, 0.3428, 0.8179], ["H", "4a", -0.0308, 0.9463, 0.4981], ["H", "4a", 0.0865, 0.9922, 0.7698], ["H", "4a", 0.1299, 0.6777, 0.8691], ["H", "4a", 0.1187, 0.1669, 0.4682], ["H", "4a", 0.2056, 0.2334, 0.6442], ["O", "4a", 0.0169, 0.1385, 0.0938], ["O", "4a", 0.0097, 0.5639, 0.5605], ["O", "4a", 0.0524, 0.269, 0.2387]], "relaxed_in": "r²SCAN+rVV10", "starting_structure": "a measured one from the Crystallography Open Database"}, "ground_state": {"method": "r²SCAN+rVV10", "program": "dft", "energy_above_hull_meV_per_atom": 186, "magnetic_order": "none"}, "notes_on_the_results": {"notes": ["Holes, whose edge lies at Γ: 6.84 mₑ along a, 43.6 along c and 59 along b, with a harmonic mean of 16.1. Their density-of-states mass, with all bands and valleys, is 14.4 mₑ. At the edge's own wavevector, the next band lies 0.03 eV lower. Among the states within 0.1 eV of the edge, that vertical distance falls to zero.", "The remaining notes are on the crystal's structure and ground state.", "The crystal's relaxation moved far from the starting structure.", "Its volume ends 10% smaller and its cell's b ends 8% shorter than in the measured structure from which it began. The calculation leaves out thermal and zero-point expansion.", "Learned potentials relaxed some other structures of this formula and put them higher, and DFT didn't calculate them, so one may still be lower."], "on_the_method": {"known_error": "We have no test on crystals of molecules or on bands as narrow as its electrons' and holes', whose masses depend strongly on the functional, and whose real carriers often hop as small polarons."}}, "run_times": {"this_property": ["r²SCAN+rVV10 single point with band energies, 6 runs (56 atoms, 24 k-points): from 12 s (bands at 2 k-points) to 2.5 min (bands at 320 k-points) on 16 vCPUs (Intel Xeon), summing to 6.7 min.", "BoltzTraP2, band interpolation and Boltzmann transport (56 atoms, 12 bands, 134 irreducible k-points): 5 s on 4 vCPUs (AMD EPYC).", "Together these used 1.8 vCPU-hours."]}}